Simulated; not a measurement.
{"property": "binding of a point defect to a dislocation", "host": "SiC", "host_structure": "4H", "dislocation": "basal 90° Shockley partial", "burgers_vector": "1/3⟨1-100⟩, 1.78 Å long", "line": "⟨11-20⟩", "glide_plane": "(0001)", "core": "C core", "form": "glide set, with the double-period reconstruction", "defect": "Cu in place of Si", "series": ["Substitutes for Si, and its vacancy, at the basal 90° Shockley partial (C core; double period) in 4H-SiC, by defect", "Cu in place of Si at the dislocations of 4H-SiC, by dislocation"], "definition": "The defect's energy in the perfect crystal less that at its best place found at the core, each over the same cell without it, so that a positive value means attraction. The defect is defined by the atoms added and removed, and may take any shape. The main value has the Fermi level at the middle of each method's own gap, and on each side the charge that HSE06 makes stable there, among those found. The cores' own bands keep their filling.", "cell": "A periodic cell of 896 atoms, 12.3 Å long along the line, has two straight dislocations of opposite sign, joined by a ribbon of single Shockley stacking fault. Each lies 19 Å from the nearest other, and the cell was strained to cancel its mean stress, except along the line. The two cores are chemically unlike. One dislocation takes the defect.", "method": "Plane-wave PAW DFT in our DFT code, at 0 K, with no vibrations or spin–orbit coupling. Every run has a cutoff of 330 eV (the middle of its fade, and below the program's default for many elements) and Gaussian smearing of 0.01 eV. r²SCAN relaxed the structures, at its own lattice. The values in HSE06 and a dielectric-dependent r²SCAN hybrid (15.1% exact exchange, which is 1/ε∞ in r²SCAN) are single points on those. Each supercell's energy follows our DFT code's search for lower electronic states, magnetic ones included. The reference is a perfect supercell of 896 atoms with the same length along the line. Forces are under 0.02 eV/Å, at the k-point (¼, ¼, ¼). Charged cells have Kumagai and Oba's correction, with r²SCAN's static permittivity (a mean of 10.0), and the two cells are aligned by the potential at the atoms farthest from the cores. A charge counts only where our own test finds its carriers bound to the defect, and not spread through the cell or along a core. A carrier that only a hybrid's own relaxation would trap is missed.", "search": "At the core the learned potential PET-MAD made 64 relaxations, from unlike sites and from random leaps. At each charge of the main search another learned potential relaxed 44 starts. DFT relaxed 25 structures: the lowest of those and some sites picked for their strain or bonding, and at other charges its own lowest and some with a bond opened. The perfect crystal was searched likewise, with 15 in DFT.", "known_errors": "This kind of calculation missed its small check against measurements. In Si, r²SCAN binds neutral O 44% and neutral B 90% more strongly than measured, and neutral Au 53% more weakly, though measurements average over sites. A weaker check of sites, mostly against images of nitride alloys, passed with 9 of 10: in eight cases in GaN, AlN and diamond (four from one experiment) r²SCAN puts the solute on the observed side of the core, as its size alone would, and in GaN it picks the dislocation that gathers more Al, but not the one that gathers more Mg. Binding energies in other hosts, and the charge levels, are unchecked. In 15 repeats, a cell with 1.8 times the atoms changed r²SCAN's binding by 0.025 eV (3%) on average, and by up to 0.08 eV (20%) for a charged dopant in GaAs. In 5, a longer line changed it by 0.016 eV (1%) on average. In 29 random cases, two searches from different seeds, one twice as wide and neither with exchanges of atoms, gave main values within 0.05 eV in 25. For a vacancy and an interstitial in SiC they differed by 0.6 and 0.7 eV (19 and 66%). In 6 cases the energy at some charge differed by over 0.1 eV, so the other charges and the levels are less sure. On 67 bindings in 14 semiconductors, r²SCAN in VASP differed by 0.024 eV (2%) on average, and at most by 0.18 eV (43%), for Cu in InP. That leaves out five in which VASP ended in another spin state, and those in which it gave no value. In 58 tests of r²SCAN, PBEsol and RPBE on small cells, these settings gave forces within 0.5% of those at 600 eV with the default cores.", "charge": {"at_the_core": -1, "in_the_perfect_crystal": -1}, "binding_energy_eV": {"r²SCAN": 1.62, "HSE06": 1.66, "dielectric-dependent r²SCAN hybrid": 1.59}, "agreement": "All find attraction. They span 0.07 eV, or 4% of their mean size.", "by_charge": {"+3": {"r²SCAN at the core": "leaves holes in a band", "r²SCAN in the perfect crystal": "leaves holes in a band"}, "+1": {"r²SCAN at the core": "3 C at 1.92 Å, 0.0 μB, but not stable while the clean core is neutral, so the core itself may hold these carriers", "r²SCAN in the perfect crystal": "4 C at 1.99–2.00 Å, 2.0 μB"}, "0": {"r²SCAN at the core": "3 C at 1.94–1.98 Å, 1.0 μB", "r²SCAN in the perfect crystal": "4 C at 2.00–2.01 Å, 3.0 μB", "binding_eV": {"r²SCAN": 1.56, "HSE06": 1.7}}, "−1": {"r²SCAN at the core": "4 C at 1.92–2.12 Å, 0.0 μB", "r²SCAN in the perfect crystal": "4 C at 1.99–2.02 Å, 2.0 μB", "binding_eV": {"r²SCAN": 1.62, "HSE06": 1.66}}, "−2": {"r²SCAN at the core": "4 C at 1.95–2.17 Å, 1.0 μB", "r²SCAN in the perfect crystal": "4 C at 2.01–2.03 Å, 1.0 μB", "binding_eV": {"r²SCAN": 1.19, "HSE06": 1.21}}, "−3": {"r²SCAN at the core": "4 C at 2.05–2.14 Å, 0.0 μB, but not stable while the clean core is neutral, so the core itself may hold these carriers", "r²SCAN in the perfect crystal": "4 C at 2.03–2.05 Å, 0.0 μB"}}, "charge_levels": {"about": "Transitions between the charges that count, in eV above the perfect crystal's valence edge, so with no shallow, hydrogen-like ones. HSE06 has only the charges that r²SCAN makes stable in or near its gap, at the core or in the crystal. The core's are given only within the window in which the clean core stays neutral, as judged by the clean array's bands and by opening a bond to trap two carriers.", "r²SCAN": {"crystal's_gap": 2.61, "in_the_perfect_crystal": {"+1/0": 0.02, "0/−1": 0.97, "−1/−2": 1.63, "−2/−3": 2.35}, "window": [0.48, 2.4], "at_the_core": {"0/−1": 0.91, "−1/−2": 2.06}, "binding_eV_with_the_Fermi_level_at_the_window's_ends": [1.56, 1.14]}, "HSE06": {"crystal's_gap": 3.14, "in_the_perfect_crystal": {"+1/0": 0.05, "0/−1": 1.23, "−1/−2": 1.87, "−2/−3": 2.77}, "window": [0.49, 2.91], "at_the_core": {"0/−1": 1.28, "−1/−2": 2.31}, "binding_eV_with_the_Fermi_level_at_the_window's_ends": [1.7, 1.07]}}, "by_place": {"about": "r²SCAN's binding at each unlike place that it relaxed, with the charge −1 there and in the perfect crystal. The crystal has hexagonal and cubic sites, and the reference is the lower, so a place of the other sort includes their difference.", "columns": ["x from the core's middle (Å)", "y", "the clean site's volume (% over the crystal's)", "nearest atoms", "binding (eV)"], "rows": [[0.4, 0.6, 5.9, "4 C at 1.92–2.12 Å, with 0 μB, for 2 in the crystal", 1.62], [-0.5, 0.6, 3.0, "4 C at 1.92–2.06 Å, with 0 μB, for 2 in the crystal", 1.3], [0.0, -1.8, -2.1, "4 C at 1.95–2.02 Å, with 0 μB, for 2 in the crystal", 0.85], [3.0, 0.6, 7.4, "4 C at 1.98–2.12 Å", 0.82], [-1.0, 3.1, 5.3, "4 C at 2.04–2.10 Å", 0.74], [2.6, -1.8, -5.8, "4 C at 1.93–2.01 Å, with 0 μB, for 2 in the crystal", 0.01], [6.3, -9.3, 0.2, "4 C at 1.97–2.02 Å", -0.08, "between the dislocations"]]}, "structures_in_r²SCAN": {"about": "Of the main states. Atoms are given in Å from the guest, with z along the line, and at the core y normal to (0001). The crystal's nearest neighbours are 1.89 Å apart. A Löwdin charge depends on its basis, and suits only a comparison of the two places.", "clean_core": {"period_ang": 6.16, "in_6.16_ang_of_line": {"rings_of_3_4_5_or_7_atoms": {"5": 4, "7": 8}, "atoms_without_their_four_usual_neighbours": {"C bonded to 1 C and 3 Si": 4}}, "shortest_and_longest_bonds_ang": {"Si–C": [1.82, 2.0], "C–C": [1.68, 1.69]}, "least_and_greatest_bond_angle_deg": [92, 136]}, "at_the_core": {"ang_from_the_core's_middle": 0.7, "side": "away from the extra half-plane (stretched)", "clean_site's_Voronoi_volume_percent_over_the_crystal's": 5.9, "clean_site's_neighbours": {"C": 4}, "electron's_potential_energy_at_the_clean_site_over_the_far_atoms'_eV": -0.14, "nearest_atoms": "4 C at 1.92–2.12 Å", "ang_off_its_site": 0.17, "host_atoms_that_moved_over_0.3_bonds": 0, "Lowdin_charge_e": 1.06, "moment_added_to_the_cell_muB": 0.0, "charge_correction_eV": 0.07, "atoms": ["Cu 0.00 0.00 0.00", "C -1.02 -0.61 1.51", "C 1.87 -0.67 0.48", "C 0.30 -0.71 -1.95", "C -0.44 2.04 0.36", "C -2.48 -0.63 0.70", "Si -0.27 -2.46 -1.29", "Si 2.63 0.06 -1.03", "Si 1.37 2.57 0.43", "Si -0.45 -2.45 1.83", "Si -0.93 0.10 -2.98", "Si -1.36 2.60 -1.13", "C 1.80 -0.69 -2.49", "Si 2.46 0.05 2.06", "C 2.35 1.96 -1.10", "Si 2.12 -2.49 0.43", "C -1.18 -3.12 0.27", "Si -0.97 0.12 3.25"]}, "in_the_perfect_crystal": {"nearest_atoms": "4 C at 1.99–2.02 Å", "ang_off_its_site": 0.05, "host_atoms_that_moved_over_0.3_bonds": 0, "Lowdin_charge_e": 1.12, "moment_added_to_the_cell_muB": 2.0, "guest's_Hirshfeld_moment_muB": 0.62, "charge_correction_eV": 0.07, "atoms": ["Cu 0.00 0.00 0.00", "C 0.01 1.99 0.00", "C -0.93 -0.75 -1.62", "C -0.93 -0.75 1.62", "C 1.88 -0.74 0.00", "Si -0.87 2.48 -1.52", "Si -0.87 2.48 1.52", "Si 1.76 2.49 0.00", "Si -2.65 -0.05 -1.53", "Si -2.65 -0.05 1.54", "Si 0.00 -0.05 -3.06", "Si 0.00 -0.05 3.06", "Si 2.66 -0.05 -1.53", "Si 2.66 -0.05 1.53", "Si -0.88 -2.58 -1.54", "Si 1.78 -2.58 0.00", "Si -0.88 -2.58 1.54"]}}, "run_times": ["r²SCAN relaxation of the host alone in the dipole's cell, with a search for lower electronic states, in our DFT code (896 atoms): 516 s on 32 vCPUs (AMD EPYC).", "a search of a defect's sites and shapes, with the learned potential PET-MAD, 2 runs (896 atoms): 291 to 304 s each on 16 vCPUs (AMD EPYC, Intel Xeon).", "r²SCAN relaxation of the defect in the dipole's cell, with a search for lower electronic states, in our DFT code, 21 runs (896 atoms): 1,154 to 11,482 s each on 32 vCPUs (AMD EPYC, Intel Xeon).", "relaxations with a learned potential, and not DFT, 12 runs (896 atoms): 7 to 21 s each on one shared H100.", "r²SCAN relaxation of the defect in the dipole's cell, with a search for lower electronic states, in our DFT code, 4 runs (896 atoms): 62 to 349 s each on one H100.", "r²SCAN relaxation of the host after the guest has left, in the dipole's cell, with a search for lower electronic states, in our DFT code (896 atoms): 41 s on one H100.", "HSE06 single point of the defect in the dipole's cell, with a search for lower electronic states, in our DFT code, 5 runs (896 atoms): 82 to 114 s each on one H100.", "HSE06 single point of the host alone in the dipole's cell, with a search for lower electronic states, in our DFT code (896 atoms): 58 s on one H200.", "r²SCAN relaxation of carriers that the clean core traps, in the dipole's cell, with a search for lower electronic states, in our DFT code, 2 runs (896 atoms): 707 to 1,144 s each on 32 vCPUs (AMD EPYC).", "HSE06 single point of carriers that the clean core traps, in the dipole's cell, with a search for lower electronic states, in our DFT code (896 atoms): 91 s on one H200.", "dielectric-dependent r²SCAN hybrid single point of the defect in the dipole's cell, with a search for lower electronic states, in our DFT code (896 atoms): 169 s on one H100.", "dielectric-dependent r²SCAN hybrid single point of the host alone in the dipole's cell, with a search for lower electronic states, in our DFT code (896 atoms): 86 s on one H100.", "r²SCAN relaxation of the host alone in the perfect supercell, with a search for lower electronic states, in our DFT code (896 atoms): 455 s on 32 vCPUs (AMD EPYC).", "r²SCAN relaxation of the defect in the perfect supercell, with a search for lower electronic states, in our DFT code, 13 runs (896 atoms): 853 to 10,188 s each on 32 vCPUs (AMD EPYC, Intel Xeon).", "r²SCAN relaxation of the defect in the perfect supercell, with a search for lower electronic states, in our DFT code, 2 runs (896 atoms): 256 to 258 s each on one H100.", "HSE06 single point of the defect in the perfect supercell, with a search for lower electronic states, in our DFT code, 5 runs (896 atoms): 80 to 167 s each on one H100.", "HSE06 single point of the host alone in the perfect supercell, with a search for lower electronic states, in our DFT code (896 atoms): 61 s on one H200.", "dielectric-dependent r²SCAN hybrid single point of the defect in the perfect supercell, with a search for lower electronic states, in our DFT code (896 atoms): 147 s on one H100.", "dielectric-dependent r²SCAN hybrid single point of the host alone in the perfect supercell, with a search for lower electronic states, in our DFT code (896 atoms): 88 s on one H100."]}